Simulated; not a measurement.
{"material": "amorphous SiO₂/largely crystalline HfO₂ with an oxide layer of 50% Bi and 50% Ca", "family": "dipole layers between amorphous silica and largely crystalline hafnia", "design": {"dopant": "Ca", "codopant": "Bi", "share": 50}, "added_cations_1e14_per_cm2": {"Bi": 3.63, "Ca": 3.63}, "method": "Learned potentials made this structure. NEP89 quenched the two films, and PET-MAD relaxed them, and then, with every mass set to 25 u, melted the middle of the stack at 5000 K, held it at 3200 K for 4.5 ps, cooled it to 1400 K in 9 ps and then to 100 K, and relaxed it. r²SCAN at 500 eV (PAW, Γ point, dipole correction) then relaxed it for up to 12 steps, towards 0.12 eV/Å. Atoms tagged 0 stayed where the potentials put them, and those tagged 2 moved as one body. The undoped stacks' and crystalline oxides' values were calculated beforehand in the DFT code, with the same PAW files. A threshold shift is the vacuum step of a blank, which is the same stack with a layer of HfO₂, less this stack's.", "check_against_measurements": "This method missed its check: for six elements, differences between mean shifts were 0.32 V off, where 0.25 was allowed and predicting no change gives 0.44. That supports a large change's direction, and not its size. The other quantities are unchecked. No measured shift was compared for Bi. No measured shift was compared for Ca.", "limits": "There is no silicon channel, gate metal or fixed charge, and the layer was put at the interface by hand. The potentials have no explicit long-range electrostatics. PET-MAD's energies favour large dipoles more than r²SCAN's do, so it probably exaggerates differences between layers. The slab's free faces can set its gap. The melt's height is fixed by an assumed volume for each oxide, which the added thickness mostly repeats.", "note": "This is one small glass. Its step scatters from glass to glass by 0.6 to 1.2 V, depending on the layer, so only the mean of many is a prediction. A state's shares are as the DFT code divides it among the atoms, and another division would give other shares.", "zero_of_the_shifts": "The blank only adds HfO₂ to HfO₂, which should shift nothing, yet its vacuum step lies 0.26 ± 0.05 V from that of the stack with no layer, for an unknown cause. So the zero of these shifts is unsure by about that much, and those from the blank were mostly more negative than the measured ones.", "threshold_shift_of_all_cells_V": {"mean": -0.897, "standard_error": 0.081, "cells": 127, "mean_from_the_stack_with_no_layer": -0.626}, "r2SCAN": {"vacuum_step_hafnia_less_silica_eV": -1.017, "slab_gap_eV": 3.65, "highest_filled_state_shares": {"O": 0.94, "Si": 0.04, "Hf": 0.0, "Ca": 0.02, "Bi": 0.0}, "lowest_empty_state_shares": {"O": 0.43, "Si": 0.03, "Hf": 0.03, "Ca": 0.01, "Bi": 0.49}, "threshold_shift_V": -0.085, "largest_force_left_eV_per_angstrom": 0.33, "dopants": {"Bi": {"effective_coordination_number": 3.41, "oxygen_bond_angstrom": 2.174, "share_of_its_oxygens_on_Si": 0.5, "share_of_its_oxygens_on_Hf": 0.64}, "Ca": {"effective_coordination_number": 4.71, "oxygen_bond_angstrom": 2.296, "share_of_its_oxygens_on_Si": 0.5, "share_of_its_oxygens_on_Hf": 0.7}}, "Si_O_Si_bridges": 40, "oxygens_on_one_Si": 16, "O_O_bonds": 0}, "structure_from_the_learned_potentials": {"cell_angstrom": [10.5, 10.5, 29.0], "elements": "O Si O Si O O Si Si O Si O Si O O O O Si O O O O Si Si O O O Si O O O O O Si O O O O Si O O O O Si O O Si Si Si O O O Si O O Si O O O O O O Si Si O O O O O Si Si Si Si O O O O O Hf O Hf O Hf O O O O Hf O O O Hf O O O Hf Hf O O O O O Hf O O O Hf O O O O O Hf Hf Hf Hf Hf Hf O O Hf O O O O Hf Hf O Hf O O Hf O Hf O O O O Hf Hf Hf O O O O O Ca O Ca Ca O Bi O Bi Bi O O O Ca Bi O O O", "tags": "110001111000001110101000011001101010100010010100000011001001111111111100121211121111221212211211111221221222122112122122212212122222111122121211111111111111111111", "positions_angstrom": [[8.473, 0.798, 12.062], [6.322, 4.005, 10.848], [5.775, 4.204, 5.558], [0.482, 7.724, 6.202], [7.397, 4.171, 7.568], [2.622, 3.621, 9.981], [8.374, 10.412, 13.44], [2.597, 8.331, 12.598], [2.706, 4.578, 12.577], [7.151, 4.893, 6.121], [1.87, 5.605, 8.437], [2.647, 4.184, 8.447], [4.549, 8.046, 6.46], [10.038, 4.964, 7.433], [6.777, 2.908, 9.667], [7.208, 3.668, 12.13], [5.157, 6.584, 9.912], [0.224, 9.252, 5.657], [7.81, 7.699, 9.78], [6.677, 8.81, 7.572], [5.095, 1.382, 15.424], [1.114, 0.074, 6.11], [10.056, 5.0, 5.802], [2.691, 8.866, 8.363], [0.391, 0.531, 7.478], [1.781, 7.02, 13.121], [3.435, 4.387, 11.154], [0.072, 7.45, 7.777], [1.223, 1.496, 5.329], [10.219, 5.917, 9.941], [0.582, 0.89, 11.959], [8.544, 4.627, 5.298], [3.351, 9.047, 9.881], [0.797, 4.043, 5.322], [1.119, 1.366, 14.505], [3.434, 2.932, 5.613], [6.87, 10.242, 9.755], [5.918, 7.465, 7.091], [4.088, 4.281, 7.712], [10.306, 6.548, 5.32], [8.682, 3.945, 14.251], [8.363, 1.619, 7.663], [0.286, 5.98, 8.458], [9.707, 3.131, 11.834], [2.669, 10.062, 6.163], [9.096, 9.006, 18.902], [9.507, 0.617, 8.286], [7.537, 9.067, 8.918], [5.611, 6.534, 8.383], [2.092, 7.518, 6.15], [8.942, 9.605, 8.39], [4.738, 3.371, 6.516], [4.82, 3.483, 11.272], [9.766, 1.313, 9.758], [7.131, 2.637, 8.053], [1.788, 3.089, 7.575], [3.56, 5.929, 14.759], [5.706, 2.26, 7.286], [6.842, 6.506, 6.154], [6.306, 5.589, 10.586], [3.659, 0.047, 10.234], [9.744, 1.565, 11.343], [2.267, 5.601, 13.813], [4.735, 8.131, 10.111], [3.829, 5.804, 10.472], [4.144, 8.243, 13.057], [1.992, 9.647, 13.375], [2.297, 8.424, 11.001], [0.792, 0.226, 13.423], [8.693, 4.147, 12.635], [1.808, 2.898, 5.938], [3.081, 8.616, 6.797], [9.206, 2.5, 19.744], [2.106, 8.91, 23.699], [4.188, 3.023, 18.543], [5.607, 8.908, 23.694], [10.416, 8.463, 18.041], [0.345, 6.69, 19.625], [0.58, 5.528, 17.957], [3.858, 2.511, 23.261], [1.013, 0.444, 17.73], [3.688, 1.372, 19.621], [6.81, 0.793, 17.753], [6.22, 3.831, 16.161], [3.86, 3.98, 21.87], [7.359, 3.979, 21.879], [4.023, 7.131, 16.263], [2.116, 6.468, 23.643], [3.977, 8.232, 18.048], [0.356, 3.983, 21.882], [7.356, 2.506, 23.265], [2.016, 7.894, 19.613], [5.626, 0.414, 19.956], [9.106, 6.466, 23.65], [3.872, 6.864, 19.627], [0.454, 1.446, 19.389], [5.524, 8.173, 19.838], [5.249, 8.743, 15.832], [2.134, 5.375, 20.063], [2.11, 3.659, 23.69], [7.361, 1.254, 21.679], [5.642, 9.463, 18.312], [3.865, 6.509, 21.684], [0.349, 1.257, 21.684], [2.484, 3.217, 16.466], [5.61, 5.098, 22.167], [0.354, 9.229, 21.885], [7.36, 6.507, 21.688], [8.677, 5.583, 16.87], [3.855, 9.229, 21.878], [9.105, 3.658, 23.698], [9.189, 4.067, 18.255], [2.151, 4.087, 18.306], [3.858, 7.76, 23.271], [2.033, 9.238, 18.075], [0.356, 7.762, 23.278], [9.107, 5.099, 22.174], [2.089, 0.065, 20.032], [5.608, 1.215, 23.631], [7.357, 7.759, 23.275], [3.856, 1.254, 21.679], [9.138, 0.003, 19.635], [7.359, 9.226, 21.88], [5.608, 6.465, 23.644], [6.982, 1.906, 16.061], [0.355, 2.511, 23.269], [5.414, 5.417, 19.869], [5.608, 10.342, 22.161], [0.359, 6.51, 21.693], [9.105, 8.91, 23.703], [2.105, 10.346, 22.167], [5.604, 3.657, 23.691], [5.44, 4.48, 18.017], [2.142, 8.066, 16.391], [7.648, 8.79, 18.196], [9.223, 5.296, 19.941], [2.105, 1.219, 23.635], [9.105, 10.346, 22.168], [7.444, 1.62, 19.515], [2.11, 5.099, 22.168], [2.067, 2.623, 19.787], [9.103, 1.216, 23.642], [9.215, 7.92, 20.089], [3.56, 5.639, 17.859], [9.897, 9.908, 13.786], [5.469, 1.045, 10.521], [0.4, 3.04, 18.006], [0.254, 6.811, 16.1], [0.097, 3.151, 15.41], [7.803, 0.864, 14.617], [2.989, 1.283, 15.96], [1.018, 5.137, 14.71], [9.367, 7.354, 11.135], [7.275, 5.482, 15.337], [5.852, 6.278, 17.035], [8.674, 2.732, 16.785], [8.832, 5.732, 12.363], [7.307, 6.786, 19.497], [5.344, 9.751, 13.982], [7.338, 9.169, 13.315], [7.05, 3.478, 18.824], [3.808, 0.158, 18.003]]}, "structure_after_r2SCAN": {"cell_angstrom": [10.5, 10.5, 29.0], "elements": "O Si O Si O O Si Si O Si O Si O O O O Si O O O O Si Si O O O Si O O O O O Si O O O O Si O O O O Si O O Si Si Si O O O Si O O Si O O O O O O Si Si O O O O O Si Si Si Si O O O O O Hf O Hf O Hf O O O O Hf O O O Hf O O O Hf Hf O O O O O Hf O O O Hf O O O O O Hf Hf Hf Hf Hf Hf O O Hf O O O O Hf Hf O Hf O O Hf O Hf O O O O Hf Hf Hf O O O O O Ca O Ca Ca O Bi O Bi Bi O O O Ca Bi O O O", "tags": "110001111000001110101000011001101010100010010100000011001001111111111100121211121111221212211211111221221222122112122122212212122222111122121211111111111111111111", "positions_angstrom": [[8.754, 0.459, 11.913], [6.347, 3.911, 10.856], [5.775, 4.204, 5.558], [0.482, 7.724, 6.202], [7.397, 4.171, 7.568], [2.671, 3.53, 9.931], [8.742, 10.119, 13.319], [2.744, 8.154, 12.686], [2.651, 4.476, 12.462], [7.151, 4.893, 6.121], [1.87, 5.605, 8.437], [2.647, 4.184, 8.447], [4.549, 8.046, 6.46], [10.038, 4.964, 7.433], [6.761, 2.874, 9.631], [7.278, 3.508, 12.069], [5.216, 6.521, 9.922], [0.224, 9.252, 5.657], [7.792, 7.719, 9.816], [6.677, 8.81, 7.572], [5.496, 1.344, 14.61], [1.114, 0.074, 6.11], [10.056, 5.0, 5.802], [2.691, 8.866, 8.363], [0.391, 0.531, 7.478], [1.772, 6.95, 13.211], [3.469, 4.304, 11.107], [0.072, 7.45, 7.777], [1.223, 1.496, 5.329], [10.204, 5.881, 9.932], [0.815, 0.72, 11.731], [8.544, 4.627, 5.298], [3.351, 8.905, 9.924], [0.797, 4.043, 5.322], [1.305, 1.301, 14.229], [3.434, 2.932, 5.613], [6.798, 10.274, 9.671], [5.918, 7.465, 7.091], [4.088, 4.281, 7.712], [10.306, 6.548, 5.32], [8.658, 3.552, 14.191], [8.363, 1.619, 7.663], [0.286, 5.98, 8.458], [9.817, 2.925, 11.833], [2.669, 10.062, 6.163], [9.315, 9.178, 18.318], [9.507, 0.617, 8.286], [7.537, 9.067, 8.918], [5.611, 6.534, 8.383], [2.092, 7.518, 6.15], [8.942, 9.605, 8.39], [4.738, 3.371, 6.516], [4.842, 3.406, 11.254], [9.842, 1.352, 9.683], [7.131, 2.637, 8.053], [1.788, 3.089, 7.575], [3.549, 5.675, 14.646], [5.706, 2.26, 7.286], [6.842, 6.506, 6.154], [6.356, 5.513, 10.605], [3.56, -0.102, 10.35], [9.921, 1.396, 11.269], [2.237, 5.426, 13.748], [4.791, 8.066, 10.16], [3.883, 5.709, 10.417], [4.204, 7.959, 13.432], [2.353, 9.642, 13.223], [2.441, 8.143, 11.074], [1.072, 0.108, 13.211], [8.77, 3.899, 12.609], [1.808, 2.898, 5.938], [3.081, 8.616, 6.797], [9.417, 2.66, 19.368], [2.334, 9.068, 23.168], [4.4, 3.208, 18.071], [5.834, 9.066, 23.164], [10.631, 8.649, 17.461], [0.58, 6.871, 19.111], [0.802, 5.746, 17.461], [4.085, 2.668, 22.73], [1.229, 0.653, 17.212], [3.925, 1.523, 19.091], [6.843, 0.956, 17.158], [6.378, 3.886, 15.751], [4.087, 4.138, 21.339], [7.587, 4.136, 21.348], [4.152, 7.332, 15.666], [2.343, 6.625, 23.113], [4.128, 8.401, 17.481], [0.584, 4.14, 21.352], [7.584, 2.664, 22.735], [2.221, 8.078, 19.096], [5.85, 0.587, 19.416], [9.334, 6.624, 23.12], [4.097, 7.065, 19.093], [0.661, 1.63, 18.903], [5.738, 8.337, 19.224], [5.525, 9.013, 15.507], [2.34, 5.534, 19.546], [2.338, 3.816, 23.16], [7.588, 1.411, 21.149], [5.854, 9.619, 17.641], [4.093, 6.666, 21.154], [0.577, 1.414, 21.154], [2.705, 3.247, 16.025], [5.837, 5.255, 21.636], [0.582, 9.386, 21.354], [7.587, 6.664, 21.158], [8.749, 5.646, 16.508], [4.083, 9.386, 21.348], [9.332, 3.815, 23.168], [9.338, 4.21, 17.91], [2.37, 4.27, 17.817], [4.086, 7.917, 22.741], [2.212, 9.411, 17.546], [0.584, 7.919, 22.748], [9.334, 5.256, 21.644], [2.328, 0.218, 19.491], [5.836, 1.372, 23.1], [7.585, 7.916, 22.744], [4.083, 1.411, 21.148], [9.358, 0.176, 19.029], [7.587, 9.383, 21.35], [5.836, 6.622, 23.114], [7.293, 2.034, 15.485], [0.583, 2.668, 22.738], [5.641, 5.62, 19.362], [5.836, 10.5, 21.631], [0.587, 6.667, 21.162], [9.332, 9.067, 23.172], [2.333, 10.503, 21.637], [5.832, 3.814, 23.161], [5.637, 4.634, 17.562], [2.301, 8.212, 15.856], [7.875, 8.96, 17.612], [9.444, 5.483, 19.475], [2.333, 1.376, 23.105], [9.333, 10.503, 21.638], [7.679, 1.742, 18.894], [2.338, 5.256, 21.638], [2.3, 2.777, 19.27], [9.331, 1.373, 23.111], [9.442, 8.113, 19.527], [3.785, 5.825, 17.382], [10.287, 9.628, 13.592], [5.146, 1.089, 9.746], [0.587, 3.271, 17.584], [0.374, 6.968, 15.604], [0.255, 2.92, 15.292], [8.245, 0.627, 14.454], [3.338, 1.397, 15.427], [0.921, 4.965, 14.519], [9.318, 7.23, 11.203], [7.371, 5.596, 14.959], [6.006, 6.428, 16.437], [8.814, 2.563, 16.715], [8.943, 5.498, 12.411], [7.525, 6.989, 18.989], [5.692, 9.802, 13.574], [7.73, 8.861, 13.253], [7.226, 3.662, 18.444], [3.998, 0.362, 17.403]]}, "run_times": ["melt and quench of 2 cells with the learned potential PET-MAD, 64 runs (162 atoms): 3,067 to 6,773 s each on 4 vCPUs (AMD EPYC, Intel Xeon).", "r²SCAN relaxation, 128 runs (162 atoms): 112 to 903 s each on 16 vCPUs (AMD EPYC, Intel Xeon).", "HSE06 single point, 4 runs (162 atoms): 463 to 796 s each on 16 vCPUs (AMD EPYC)."]}